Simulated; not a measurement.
{"formula": "Cu2GeS3", "space_group": "Cc", "property": "the gap and the moments in a hybrid functional", "method": {"name": "a hybrid functional, starting from the crystal as relaxed in r²SCAN", "program": "dft", "settings": {"hybrid": "B3LYP"}, "run_in": "B3LYP", "as_run": ["The DFT code calculated the crystal as relaxed in r²SCAN, with no atom moved, in B3LYP, which has 20% exact exchange at every range, with parameters fitted to molecules."], "in_general": "Bands and any moments are made self-consistent in the hybrid from the ground state's magnetic order, with atoms held and without spin–orbit coupling. The less a crystal screens, the more exact exchange it needs. In our tests against 125 nonmagnetic solids' measured gaps, HSE06 was mostly nearer where PBE0 gave under 5 eV, which averaged 0.5 too wide. PBE0 was nearer above. Beyond 6.5 eV both fell short. The DFT code gives the levels and the moments, and our own scripts find the band edges among them."}, "notes": ["The DFT code calculated the crystal as relaxed in r²SCAN, with no atom moved, in B3LYP, which has 20% exact exchange at every range, with parameters fitted to molecules."], "values": {"band_gap_by_B3LYP_in_eV": 1.45}, "structure": {"cell": {"a": 6.423, "b": 11.211, "c": 6.443, "beta": 109.05}, "sites": [["Cu", "4a", 0, 0.0848, 0], ["Cu", "4a", 0.0043, 0.2521, 0.4993], ["Ge", "4a", 0.02, 0.4126, 0.0186], ["S", "4a", 0.3796, 0.0824, 0.1328], ["S", "4a", 0.3807, 0.2471, 0.6259], ["S", "4a", 0.384, 0.4155, 0.1243]], "relaxed_in": "r²SCAN", "starting_structure": "a calculated one from the Materials Project"}, "notes_on_the_results": {"notes": ["Band gap (B3LYP): 1.45 eV, direct, at Γ. r²SCAN's own gap is 0.43 eV, and direct."]}, "run_times": {"this_calculation": ["B3LYP single point (12 atoms, 80 k-points): 23 s on 16 vCPUs (AMD EPYC).", "B3LYP single point with band energies (12 atoms, 80 k-points, bands at 5 k-points): 47 s on 16 vCPUs (AMD EPYC).", "Together these used 19 vCPU-minutes."]}}